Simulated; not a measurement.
{"formula": "CaIrF6", "space_group": "R-3", "property": "refractive index and optical absorption", "method": {"name": "r²SCAN by independent particles, moved to HSE06's gap, without excitons, local fields, phonons or spin–orbit coupling", "program": "dft", "known_error": "We have no test on magnets, and in our tests on 54 other crystals with direct gaps over 1.2 eV, it missed the refractive index measured below the gap by 3% on average."}, "notes": ["Spin–orbit coupling, which is left out, may change the gap and this spectrum.", "The onsets share the error of HSE06's gap. In our one test on a magnet of a 4d or 5d metal HSE06's gap was about 2 eV wider than the measured one, and in 44 magnetic insulators of 3d metals it missed by 0.7 eV on average.", "Coordinates of k are in the reciprocal axes of the conventional cell.", "The remaining notes are on the crystal's structure and ground state.", "With spin–orbit coupling a gap in r²SCAN is usually too narrow, so it needn't be nearer the real one than the gap without.", "The magnetic orders were compared without spin–orbit coupling, which is strong on Ir, and can change which is lowest.", "r²SCAN can choose the wrong magnetic order, or give one to a crystal that really has none."], "caution": "Some of these results are doubtful; see the notes after them.", "values": {"refractive_index_at_long_wavelengths": 1.58, "electronic_permittivity": 2.5, "refractive_index_at_589_nm": 1.71, "refractive_index_at_589_nm_by_polarisation": {"across c": 1.66, "along c": 1.81}, "birefringence_at_long_wavelengths": 0.029, "birefringence_at_589_nm": 0.154, "abbe_number": null, "onset_of_direct_absorption_at_1_per_μm_eV": 2.2, "onset_above_band_gap_eV": 0.1, "onset_of_direct_absorption_at_10_per_μm_eV": 2.32, "direct_absorption_at_589_nm_per_μm": 0, "efficiency_of_an_ideal_solar_cell_0.5_μm_thick_by_direct_absorption_percent": 5.0}, "structure": {"cell": {"a": 5.291, "c": 14.807}, "sites": [["Ca", "3a", 0, 0, 0], ["Ir", "3b", 0, 0, 0.5], ["F", "18f", -0.042, 0.3238, 0.9107]], "relaxed_in": "r²SCAN", "starting_structure": "a calculated one from the Open Quantum Materials Database"}, "ground_state": {"method": "r²SCAN", "program": "dft", "energy_above_hull_meV_per_atom": 0, "magnetic_order": "ferromagnetic", "kind_of_order_is_decided_in_this_method": false}, "notes_on_the_results": {"notes": ["Every transition is moved up by 1.61 eV, which makes the least direct gap 2.20 eV, as in HSE06. The band gap in HSE06 is 2.10 eV, and without phonons nothing is absorbed between the two.", "The transition across r²SCAN's least direct gap, at the zone-boundary point k = (0.5, 0, 0.5), is forbidden or nearly so: its Kane energy 2|p|²/m is under 0.01 eV. No transition at that point up to 3.0 eV higher has a mean Kane energy of 1 eV.", "Up to 9 eV, the mean ε₂, smoothed by 0.1 eV, has a peak of 2.3 at 5.9 eV.", "The mean index doesn't rise from 656 nm to 486, where it is 1.64 and 1.51, so it has no Abbe number.", "Sunlight (AM1.5G) offers 12.5 mA/cm² above the band gap of 2.10 eV, of which a film 500 nm thick on a mirror, with no reflection at its front, absorbs 3.1 by direct transitions. With only the radiative loss of a perfect absorber with that gap, a film's efficiency would be 5.0%. That is as uncertain as the absorption near the edge.", "The shift exceeds the gap that it corrects, so the strength of the absorption near the edge is uncertain. Where that absorption is strong, the index is uncertain too, even at long wavelengths. In a magnet one shift for all transitions is crude, and those within an ion's own shell, which colour many such crystals, are missing. If p, d or f levels of Ir form a band edge, spin–orbit coupling mixes them, which can brighten a weak or forbidden transition, though not one that parity forbids.", "The remaining notes are on the crystal's structure and ground state.", "The magnetic order is undecided, since the lowest states are too close to rank with confidence.", "The gap depends on the order: in r²SCAN and on the same k-points, another state, with opposed spins and no net moment, has a gap that is 0.09 eV wider.", "Without a U, the gap in r²SCAN of a compound with moments on an open d shell can be several times too narrow.", "Spin–orbit coupling takes the ground state's largest spin moment from 0.52 to 0.33 μB."]}, "run_times": {"this_property": ["HSE06 single point with band energies (8 atoms, 4×4×4 k-mesh, bands at 1 k-point, spin-polarised): 18 s on 16 vCPUs (AMD EPYC).", "r²SCAN single point with independent-particle optics (8 atoms, 400 k-points, 71 bands, k·p interpolation between the k-points, spin-polarised): 54 s on 4 vCPUs (AMD EPYC).", "r²SCAN single point with independent-particle optics (8 atoms, 400 k-points, 1 k-point for the optics, 22 empty bands, spin-polarised): 48 s on 4 vCPUs (AMD EPYC).", "Together these used 12 vCPU-minutes."]}}